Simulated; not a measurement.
{"formula": "CuGaS2", "space_group": "I-42d", "property": "point defect", "of": {"defect": "Mg on Ga's site"}, "method": {"name": "r²SCAN supercell at one k-point, searched from several starting structures in PBEsol, corrected for its size, and set against HSE06's band edges", "program": "VASP 6.6.1, with our DFT code for the band edges and the permittivity, and pydefect 0.10.1 for the correction", "known_error": "Twenty-four acceptors' levels were 0.26 eV from measured ones on average, and mostly too deep; formation energies were 0.5 eV off for Schottky and Frenkel pairs, nearly all in halides, and a like calculation of neutral oxygen vacancies was 0.8 eV off."}, "notes": ["Charges from +1 to −1 were calculated, in a supercell of 48 atoms whose images lie 9.9 Å apart. There, at one mean-value k-point, away from Γ, VASP relaxed six defect structures with PBEsol, and then, with r²SCAN, the best at each charge that the defect held. A relaxation stops, often at its first step in the second functional, once it is predicted to gain under 4 meV more in the first or 8 meV in the second, and that gain is counted. One that runs out of steps may have up to 50 meV left. The size correction (after Kumagai and Oba) uses a static permittivity of 9.5 to 10.2 by axis.", "Only the nearest neighbours are listed, so longer bonds may be left out.", "The remaining notes are on the crystal's structure and ground state.", "r²SCAN puts Cu's and Ag's filled d levels too high, so such a compound's gap is typically 0.6 to 1.1 eV too narrow, and can close."], "values": {"host_band_gap_eV": 2.15, "stable_charges": [0, -1], "transition_levels": [{"charges": "0/-1", "above_valence_band_eV": 0.09, "below_conduction_band_eV": 2.05, "kind": "shallow acceptor"}], "formation_energy_with_fermi_level_at_valence_band_top_eV": {"0": 0.97, "-1": 1.06}, "formation_energy_with_fermi_level_in_mid_gap_eV": -0.01, "growth_for_these_energies": {"favours_the_defect": "most", "chemical_potentials_from_elements_at_0_K_eV": {"Mg": -2.71, "Ga": -1.55}, "in_equilibrium_with": ["solid Cu₂GaS₃ from Alexandria", "solid MgS from the Materials Project"]}}, "structure": {"cell": {"a": 5.319, "c": 10.511}, "sites": [["Cu", "4a", 0, 0, 0], ["Ga", "4b", 0, 0, 0.5], ["S", "8d", 0.25, 0.25, 0.125]], "relaxed_in": "r²SCAN", "starting_structure": "a measured one from the Crystallography Open Database"}, "ground_state": {"method": "r²SCAN", "program": "our DFT code", "energy_above_hull_meV_per_atom": 0, "magnetic_order": "none"}, "notes_on_the_results": {"notes": ["Aligned by the mean electrostatic potential, HSE06's valence-band top lies 0.71 eV below r²SCAN's, and its conduction-band bottom 0.18 eV above r²SCAN's, whose gap is 1.25 eV with the supercell's settings. Unless it is said below, a deep level stays put while those edges move, so its depth changes by that edge's shift.", "The level (0/−1) is shallow: no deeper state of its hole was found by a search that began in PBEsol, and a hydrogen-like model with a calculated band mass of 0.64 free-electron masses binds it by roughly 0.092 eV.", "At a charge of −1, it has 4 S at 2.38 Å, where Ga had 4 S at 2.29 Å.", "With the Fermi level less than 1.09 eV below the conduction-band bottom its energy is below zero, so it would form until it had pushed the Fermi level back."]}, "run_times": {"this_property": ["Our DFT code, r²SCAN single point (8 atoms, 75 k-points): 6 s on 4 vCPUs (AMD EPYC).", "Our DFT code, HSE06 single point (8 atoms, 5×5×5 k-mesh): 29 s on 16 vCPUs (AMD EPYC).", "Our DFT code, r²SCAN single point with band energies (8 atoms, 147 k-points, bands at 4 k-points): 5 s on 4 vCPUs (AMD EPYC).", "Our DFT code, r²SCAN DFPT Γ-point phonons, permittivity and Born charges with their ground state (8 atoms, 147 k-points, 147-point k-mesh for the density and further k-points of its own for the field's response): 31 s on 16 vCPUs (AMD EPYC).", "pydefect, finite-size charge corrections, 5 runs: 2 to 3 s each on 4 vCPUs (AMD EPYC), summing to 11 s.", "Its runs, timed or not, include those on the perfect crystal, and any on an element, but not those behind its hull of competing phases."]}}